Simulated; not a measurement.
{"formula": "C3H11ClNOP", "space_group": "P-1", "property": "band gap under pressure", "method": {"name": "r²SCAN+rVV10, from cells of slightly less and more volume with the shape and atoms relaxed, at 0 K", "program": "dft", "known_error": "In our tests of r²SCAN on nine mostly stiff crystals without moments, the gap's dE/d ln V was on average 1.0 eV from the measured one and its dE/dP 7 meV per GPa, though a soft crystal's error per GPa can be many times that."}, "notes": ["Its molecules, chains or layers are only weakly bound to one another, so the modulus, and any slope per GPa, is rough.", "The remaining notes are on the crystal's structure and ground state.", "In a crystal of molecules, the gap in r²SCAN+rVV10 was typically 35 to 45% narrower than by G₀W₀ in our tests."], "structure": {"cell": {"a": 5.322, "b": 7.568, "c": 8.68, "alpha": 84, "beta": 87.79, "gamma": 88.38}, "sites": [["C", "2i", 0.1569, 0.2961, 0.1062], ["C", "2i", 0.1676, 0.5372, 0.6733], ["C", "2i", 0.2629, 0.8875, 0.7387], ["H", "2i", 0.0205, 0.1081, 0.7773], ["H", "2i", 0.0237, 0.3363, 0.0156], ["H", "2i", 0.0271, 0.435, 0.6721], ["H", "2i", 0.1616, 0.1204, 0.6004], ["H", "2i", 0.2529, 0.1727, 0.0801], ["H", "2i", 0.2683, 0.5556, 0.561], ["H", "2i", 0.295, 0.3994, 0.1103], ["H", "2i", 0.3018, 0.4951, 0.763], ["H", "2i", 0.333, 0.1492, 0.7565], ["H", "2i", 0.3281, 0.8547, 0.8566], ["H", "2i", 0.4199, 0.8659, 0.6573], ["P", "2i", 0.0071, 0.7403, 0.7101], ["O", "2i", 0.1632, 0.1856, 0.4161], ["N", "2i", 0.187, 0.0778, 0.718], ["Cl", "2i", 0.3298, 0.7738, 0.1592]], "relaxed_in": "r²SCAN+rVV10", "starting_structure": "a measured one from the Crystallography Open Database"}, "values": {"gap_slope_with_pressure_meV_per_GPa": 192, "gap_slope_with_log_volume_eV": -2.8, "least_direct_gap_slope_with_log_volume_eV": -3.38, "hydrostatic_bulk_modulus_GPa": 14.6}, "ground_state": {"method": "r²SCAN+rVV10", "program": "dft", "energy_above_hull_meV_per_atom": 55, "band_gap_eV": 5.62, "magnetic_order": "none"}, "notes_on_the_results": {"notes": ["With 2% less and more volume (steps of 0.02 in ln V), and the shape and atoms relaxed, the pressure changes by +0.31 and −0.27 GPa, which is a bulk modulus of 14.6 GPa. Each 1% of volume changes a by 0.09%, b by 0.32% and c by 0.59%, and the angles too.", "The r²SCAN+rVV10 gap changes by +56 meV when squeezed and by −56 meV when stretched, so dE/d ln V is −2.80 eV and dE/dP is 192.3 meV per GPa.", "The least direct gap changes by +69 meV when squeezed and by −66 meV when stretched, so its dE/d ln V is −3.38 eV and its dE/dP is 232.0 meV per GPa."]}, "run_times": {"this_property": ["r²SCAN+rVV10 relaxation in a fixed cell, 11 runs (36 atoms, 120 k-points): from 17 s (2 steps) to 82 s (7 steps) on 16 vCPUs (Intel Xeon), summing to 8.1 min.", "r²SCAN+rVV10 single point with band energies, 3 runs (36 atoms, bands at 69 k-points): from 11 s to 21 s (both of those: 36 k-points) on 16 vCPUs (Intel Xeon), summing to 49 s.", "Together these used 2.4 vCPU-hours."]}}